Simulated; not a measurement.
{"formula": "Ba2NpO2(PO4)2", "space_group": "C2/m", "property": "magnetic ground state among collinear orders", "method": {"name": "r²SCAN+U (U = 1 eV on Np)", "program": "dft", "known_error": "Our tests don't give its error for the magnetic order of a compound of Np or Pu, and it can choose the wrong order, or give one to a crystal that really has none."}, "notes": ["The moments are spins alone, and a site's is that within a sphere whose radius is about 0.4 of its atom's shortest bond.", "A label such as O1 counts that element's sites, in the structure's order.", "The values with spin–orbit coupling rest on a further run, with no atom moved and the spins started along c. All the others leave it out. A small change in an actinide's spin doesn't show that the coupling matters little.", "The moments on neptunium are the spins alone, without the orbital moment, which opposes the spin and is usually as large or larger. The real moments on neptunium, and their order, may be quite different, or they may vanish.", "With spin–orbit coupling a gap in r²SCAN+U is usually too narrow, so it needn't be nearer the real one than the gap without."], "caution": "Some of these results are doubtful; see the notes after them.", "structure": {"cell": {"a": 12.571, "b": 5.465, "c": 6.999, "beta": 103.02}, "sites": [["Ba", "4i", 0.3373, 0, 0.2927], ["Np", "2a", 0, 0, 0], ["P", "4i", 0.3525, 0, 0.7758], ["O", "4i", 0.0291, 0, 0.7649], ["O", "4i", 0.2431, 0, 0.629], ["O", "4i", 0.4482, 0, 0.6774], ["O", "8j", 0.1411, 0.2738, 0.084]], "relaxed_in": "r²SCAN+U (U = 1 eV on Np)", "starting_structure": "a guess, made by putting other elements into another crystal's structure, and relaxing or resizing it with learned potentials"}, "values": {"magnetic_order": "ferromagnetic", "kind_of_order_is_decided_in_this_method": false, "net_moment_μB_per_formula_unit": 1.0, "magnetisation_T": 0.05, "site_moments_μB": {"Np": 0.8, "O1": -0.04}, "with_spin_orbit": {"sizes_of_spin_moments_μB": {"Np": 0.75}, "net_spin_moment_μB_per_formula_unit": 0.94}, "without_it_on_the_same_k_points": {"sizes_of_spin_moments_μB": {"Np": 0.8}, "net_spin_moment_μB_per_formula_unit": 1.0}, "list_of_orders": [{"order": "spins opposed in all of the Np–Np pairs at 5.47 Å, half at 6.85 Å and all at 7.00 Å", "energy_meV_per_magnetic_atom": -0.1}, {"order": "spins opposed in all of the Np–Np pairs at 5.47 Å, half at 6.85 Å and none at 7.00 Å", "energy_meV_per_magnetic_atom": -0.1}, {"order": "spins opposed in none of the Np–Np pairs at 5.47 Å, none at 6.85 Å and all at 7.00 Å", "energy_meV_per_magnetic_atom": 0.0}, {"order": "spins opposed in none of the Np–Np pairs at 5.47 Å, all at 6.85 Å and all at 7.00 Å", "energy_meV_per_magnetic_atom": 0.0}, {"order": "parallel spins", "energy_meV_per_magnetic_atom": 0}]}, "ground_state": {"method": "r²SCAN+U", "program": "dft", "energy_above_hull_meV_per_atom": 0}, "notes_on_the_results": {"notes": ["By their coarse meshes of k-points, the list's energies can be several meV off.", "The lowest orders that were compared lie within 1 meV per magnetic atom of each other, so in this method the crystal would order only below about 10 K, if at all, unless other pairs of spins couple more strongly.", "The magnetic order is undecided, since the lowest states are too close to rank with confidence. One of them has opposed spins and no net moment, and the values are for another.", "No state is clearly lower than this one, of those found from seven collinear starts. The list's distances and energies, per Np, are from rougher runs with fewer k-points, on the structure relaxed from parallel spins. With the full k-points, and relaxed only where that promised a gain, the best other state lies 0.1 meV per Np lower. That is so slight that parallel spins are shown by convention. The gap depends on the order: in r²SCAN+U and on the same k-points, another state, with opposed spins and no net moment, has a gap that is 0.07 eV wider. The list leaves out further states, from 0.0 up.", "The electrons with a U may settle in several states, and this is the lowest that a search found in this cell."]}}